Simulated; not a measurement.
{"formula": "NpIrAl4Si2", "space_group": "P4/mmm", "property": "relaxed structure and formation energy", "method": {"name": "r²SCAN", "program": "dft", "known_error": "On compounds of Pa to Cm in our tests, with or without rVV10, it missed over 50 measured formation enthalpies by 0.07 to 0.08 eV per atom and 147 volumes by 2.2% on average."}, "notes": ["A learned potential took the relaxation's first steps, and DFT finished it. No distortion of lower symmetry was looked for, except any that an order of spins or orbitals brings, so the crystal may be unstable against one.", "The values with spin–orbit coupling rest on a further run, with no atom moved and the spins started along c. All the others leave it out. With Pa to Cm we haven't tested the coupling's effect on the formation energy against measurement, and it can differ much between functionals and between programs.", "The hull is built from a list of measured and predicted phases of these elements, in the same method. Most of those were relaxed by a learned potential and then loosely by DFT, which in a few left the potential's cell as it was.", "In our tests the cohesive energies of 22 transition metals missed by 0.4 eV per atom on average, and a compound carries its elements' errors in proportion.", "In our tests the cohesive energies of Th to Cm missed by up to 1 eV per atom.", "The states at the Fermi level are averaged over about 0.1 eV.", "Our list of phases has no other structure of this formula, so none was compared.", "A partly filled 5f shell has several states in r²SCAN, and a calculation can end in one that is up to 0.1 eV per atom above the lowest, with another gap and another ranking of the magnetic orders. In our tests, r²SCAN's volumes for metals with moments on uranium, plutonium or americium ran from 6% too small to 15% too large.", "The moments on neptunium are the spins alone, without the orbital moment, which opposes the spin and is usually as large or larger. The real moments on neptunium, and their order, may be quite different, and in many such metals they vanish.", "Neptunium has no stable isotope, so this crystal is radioactive.", "r²SCAN can give a metal moments that are too large, or that the real one lacks, and can choose the wrong order."], "caution": "Some of these results are doubtful; see the notes after them.", "structure": {"cell": {"a": 4.194, "c": 8.001}, "sites": [["Np", "1a", 0, 0, 0], ["Ir", "1b", 0, 0, 0.5], ["Al", "4i", 0, 0.5, 0.3309], ["Si", "2h", 0.5, 0.5, 0.1415]], "relaxed_in": "r²SCAN", "before_relaxation": {"source": "a calculated one, made by putting other elements into a structure from the Materials Project or the Crystallography Open Database and relaxing it with the learned potential PET-OMat", "space_group": "P4/mmm", "cell": {"a": 4.182, "c": 8.098}, "sites": [["Np", "1a", 0, 0, 0], ["Ir", "1b", 0, 0, 0.5], ["Al", "4i", 0, 0.5, 0.3286], ["Si", "2h", 0.5, 0.5, 0.1399]]}}, "values": {"formation_energy_eV_per_atom": -0.618, "energy_above_hull_meV_per_atom": 0, "cohesive_energy_eV_per_atom": 5.02, "band_gap_eV": 0.0, "states_at_fermi_level_per_eV_per_atom": 0.28, "unenhanced_sommerfeld_coefficient_mJ_per_K2_per_mol_of_atoms": 0.66, "density_g_per_cm3": 7.0, "volume_Å3_per_atom": 17.59, "magnetic_order": "antiferromagnetic", "kind_of_order_is_decided_in_this_method": false, "net_moment_μB_per_formula_unit": 0.0, "formation_energy_with_spin_orbit_eV_per_atom": -0.595, "band_gap_with_spin_orbit_eV": 0.0, "states_at_fermi_level_with_spin_orbit_per_eV_per_atom": 0.27, "dimensions_of_bonding": 3, "is_polar": false, "nearest_neighbours_Å": {"Si–Si": 2.26, "Ir–Al": 2.5, "Np–Si": 3.17}, "neighbours": {"Np": "8 Si at 3.17 Å and 8 Al at 3.38 Å", "Ir": "8 Al at 2.50 Å [cube]", "Al": "2 Ir at 2.50 Å, 2 Si at 2.59 Å, 5 Al (1 at 2.71 and 4 at 2.97 Å) and 2 Np at 3.38 Å", "Si": "1 Si at 2.26 Å, 4 Al at 2.59 Å and 4 Np at 3.17 Å"}, "lowest_mixture_of_other_formulas": [{"formula": "NpIr2Al10", "space_group": "Cmcm", "share_of_atoms": 0.406, "formation_energy_eV_per_atom": -0.598, "structure_is_from": "Alexandria"}, {"formula": "NpSi2", "space_group": "I4_1/amd", "share_of_atoms": 0.281, "formation_energy_eV_per_atom": -0.548, "structure_is_from": "the Materials Project"}, {"formula": "IrAl3", "space_group": "P6_3/mmc", "share_of_atoms": 0.25, "formation_energy_eV_per_atom": -0.742, "structure_is_from": "the Materials Project"}, {"formula": "Si", "share_of_atoms": 0.062}], "energy_above_that_mixture_meV_per_atom": -36}, "notes_on_the_results": {"notes": ["The formation energy is relative to α-Np, fcc Ir, fcc Al and diamond Si.", "The magnetic order is undecided, since the lowest states are too close to rank with confidence.", "In its magnetic order, a distortion strains the crystal by up to 0.6%, which is averaged out in the structure that is given.", "It has no gap, as the valence and conduction bands overlap, by at least 0.64 eV. DFT can miss strong correlation in the 5f bands of neptunium, so the real states at the Fermi level may be quite different.", "With spin–orbit coupling it has no gap, as the valence and conduction bands overlap by at least 0.62 eV. Without it there is none, as they overlap by at least 0.64 eV. The two overlaps come from different k-points, so a change in them needn't all be the coupling's."]}, "run_times": {"relaxation_and_ground_state": ["The learned potential PET-OMat, first guess at the structure, which DFT may not use (8 atoms): 9 s on 4 vCPUs (AMD EPYC).", "r²SCAN single point, 8 runs (spin-polarised): from 18 s (8 atoms, 64 k-points) to 72 s (8 atoms, 600 k-points) on 4 vCPUs (Intel Xeon), summing to 5.1 min.", "r²SCAN single point, 5 runs (16 atoms, spin-polarised): from 6 s (108 k-points, light settings) to 52 s (300 k-points) on 16 vCPUs (Intel Xeon), summing to 2.2 min.", "r²SCAN relaxation, 3 runs (spin-polarised, 4 steps): from 23 s (8 atoms, 294 k-points) to 59 s (16 atoms, 160 k-points) on 16 vCPUs (Intel Xeon), summing to 2.1 min.", "r²SCAN single point with band energies, 3 runs (16 atoms, 300 k-points, spin-polarised): from 22 s (bands at 35 k-points) to 51 s (bands at 158 k-points) on 16 vCPUs (Intel Xeon), summing to 1.7 min.", "r²SCAN single point with density of states (16 atoms, 72 k-points, 576-point k-mesh for the density of states, spin-polarised): 17 s on 16 vCPUs (Intel Xeon).", "r²SCAN+SOC single point with density of states (16 atoms, 72 k-points, 576-point k-mesh for the density of states): 3.7 min on 16 vCPUs (Intel Xeon).", "r²SCAN+SOC single point with band energies (16 atoms, 72 k-points, bands at 15 k-points): 2.1 min on 16 vCPUs (Intel Xeon).", "Together these used 3.6 vCPU-hours."]}}